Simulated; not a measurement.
{"formula": "MnH2Br6", "space_group": "C2/c", "property": "relaxed structure and formation energy", "method": {"name": "r²SCAN+U+rVV10 (U = 1.7 eV on Mn)", "program": "dft", "known_error": "On molecular and organic crystals with hydrogen in our tests, none with a Hubbard U, it put 14 formation energies 0.1 eV per atom below their measured enthalpies, and made volumes 5% too small, on average. Its competing phases and elements may have used any of our builds. Put on one zero, their energies agreed within 0.13 meV per atom in nine of ten, but about one magnetic run in fifty ended in another state."}, "notes": ["The hull is built from a list of measured and predicted phases of these elements, in the same method. Most of those were relaxed by a learned potential and then loosely by DFT, which in a few left the potential's cell as it was.", "The energies of the metals with a U, and of O₂, F₂ and Cl₂, each have a shift that is fitted to measured formation enthalpies.", "The formation energy leaves out zero-point energy, which matters with so much hydrogen.", "A label such as Br1 counts that element's sites, in the structure's order.", "The formation energy is relative to Mn's fitted energy, H₂ molecules and solid Br₂.", "Our list of phases has no other structure of this formula, so none was compared.", "In our tests on five chlorides and bromides, the gap in r²SCAN with a U was up to 1.5 eV too narrow.", "r²SCAN+U+rVV10 can choose the wrong magnetic order, or give one to a crystal that really has none."], "caution": "Some of these results are doubtful; see the notes after them.", "structure": {"cell": {"a": 12.989, "b": 11.445, "c": 6.234, "beta": 96.03}, "sites": [["Mn", "4e", 0, 0.0895, 0.25], ["H", "8f", 0.1264, 0.4784, 0.8098], ["Br", "8f", 0.1084, 0.0729, 0.5997], ["Br", "8f", 0.1135, 0.2345, 0.1322], ["Br", "8f", 0.1287, 0.4051, 0.6208]], "relaxed_in": "r²SCAN+U+rVV10 (U = 1.7 eV on Mn)", "before_relaxation": {"source": "a guess, made by putting other elements into another crystal's structure, and relaxing or resizing it with learned potentials", "space_group": "C2/c", "cell": {"a": 15.406, "b": 13.204, "c": 6.224, "beta": 93.66}, "sites": [["Mn", "4e", 0, 0.0788, 0.25], ["H", "8f", 0.1362, 0.4775, 0.7838], ["Br", "8f", 0.0896, 0.0618, 0.5876], ["Br", "8f", 0.0951, 0.1998, 0.1269], ["Br", "8f", 0.1289, 0.4006, 0.6209]]}}, "values": {"formation_energy_eV_per_atom": -0.423, "energy_above_hull_meV_per_atom": 114, "band_gap_eV": 0.05, "gap_is_direct": false, "least_direct_gap_eV": 0.19, "density_g_per_cm3": 3.87, "volume_Å3_per_atom": 25.6, "magnetic_order": "ferromagnetic", "kind_of_order_is_decided_in_this_method": false, "net_moment_μB_per_formula_unit": 3.0, "dimensions_of_bonding": 1, "is_polar": false, "nearest_neighbours_Å": {"H–Br": 1.45, "Mn–Br": 2.39}, "neighbours": {"Mn": "6 Br (2 at 2.39, 2 at 2.48 and 2 at 2.57 Å) [MnBr₆ octahedron, angles 85 to 95°]", "H": "1 Br at 1.45 Å, facing 1 Br at 2.35 Å (Br–H···Br 178°)", "Br1": "2 Mn at 2.48 and 2.57 Å (95° apart)", "Br2": "1 Mn at 2.39 Å", "Br3": "1 H at 1.45 Å"}, "shortest_distances_of_other_pairs_Å": {"Mn–Mn": 3.73}, "lowest_mixture_of_other_formulas": [{"formula": "HBr", "space_group": "Cmc2_1", "share_of_atoms": 0.444, "formation_energy_eV_per_atom": -0.264, "structure_is_from": "the Materials Project"}, {"formula": "MnBr2", "space_group": "P-3m1", "share_of_atoms": 0.333, "formation_energy_eV_per_atom": -1.259, "structure_is_from": "the Materials Project"}, {"formula": "Br2", "share_of_atoms": 0.222}], "energy_above_that_mixture_meV_per_atom": 114}, "notes_on_the_results": {"notes": ["DFT reaches this structure both by itself and after a learned potential has taken the relaxation's first steps. No distortion of lower symmetry was looked for, except any that an order of spins or orbitals brings, so the crystal may be unstable against one.", "The crystal's relaxation moved far from the starting structure.", "Through its 6 Br, Mn shares edges with 2 Mn.", "The strongest bonds, judged by their lengths, form chains and separate HBr groups, and the shortest contact between those is H–Br at 2.35 Å. That joins two of one kind of part, and not parts of different kinds. Between atoms other than H it is Br–Br at 3.61 Å.", "The magnetic order is undecided, since the lowest states are too close to rank with confidence.", "Occupations of the d shells' natural orbitals, out of 1 for each spin, with U = 1.7 eV on Mn: Mn, majority 1.00 × 3, 0.76, 0.74 and minority 0.28, 0.26, 0.09, 0.08 × 2.", "The electrons with a U may settle in several states, and this is the lowest that a search found in this cell.", "The band gap is indirect, from the zone-boundary point k = (1, 0, 0) to a point near k = (0, 0, 0.17). Both edges of the gap belong to the majority spin. The least direct gap within one spin lies at the zone-boundary point k = (1, 0, 0). Here k is in the reciprocal axes of the conventional cell."]}, "run_times": {"relaxation_and_ground_state": ["The learned potential PET-OMat, first guess at the structure, which DFT may not use (18 atoms): 10 s on 4 vCPUs (Intel Xeon).", "r²SCAN+U+rVV10 single point, 23 runs (spin-polarised): from 6 s (18 atoms, 16 k-points) to 62 s (36 atoms, 32 k-points, light settings) on 16 vCPUs, summing to 10 min.", "r²SCAN+U+rVV10 single point, 6 runs (18 atoms, 12 k-points, spin-polarised, light settings): 8 to 20 s each on 4 vCPUs (Intel Xeon), summing to 90 s.", "r²SCAN+U+rVV10 relaxation, 7 runs (spin-polarised): from 11 s (18 atoms, 30 k-points, 2 steps) to 85 s (36 atoms, 96 k-points, 2 steps) on 16 vCPUs, summing to 3.7 min.", "r²SCAN+U+rVV10 search for the lowest filling of the orbitals, 2 runs (18 atoms, 9 k-points, spin-polarised, light settings): 32 to 97 s each on 4 vCPUs (Intel Xeon).", "r²SCAN+U+rVV10 single point with band energies, 2 runs (18 atoms, 192 k-points, spin-polarised): 51 s (bands at 15 k-points) and 56 s (bands at 150 k-points) on 16 vCPUs (Intel Xeon).", "Together these used 4.5 vCPU-hours."]}}